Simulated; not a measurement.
{"formula": "W4O4(PO4)5", "space_group": "Cc", "property": "orbital make-up of the electronic states", "method": {"name": "r²SCAN+U (U = 3 eV on W), with Löwdin's projections of the states", "program": "our DFT code", "known_error": "In our tests on eleven compounds of Cr to Ni, VASP's U, which acts on other orbitals than our DFT code's, gave the d states 1 to 9 points more of the valence edge, in one made the lowest empty state another band's, and moved the d states' centre up by up to 0.4 eV and the anion's p down by up to 0.6 in the five where those were compared, while another choice of orbitals often changes a share by 10 to 60% of itself."}, "notes": ["Our DFT code projects the states on free atoms' orbitals, made orthogonal by Löwdin's method, and our own script averages over energy, so counts and shares are approximate.", "A shell's centre is the mean energy of the middle 80% of its filled states, over all its element's atoms, and its marks are the means around their 10% and 90% points. Its count includes its share of the bonds, so a formally empty shell has one too.", "What a shell has below the lowest energy that is counted, as in the 2s bands of N, O and F, is left out, so its count can be short.", "Energies are from the valence-band top, and states are counted down to −12 eV. A shell may have gaps between its marks, so its centre is a mean and needn't be a level. Weight in a distant band can pull a mark far out, and the centre too.", "The U lowers the filled states of the shell that it acts on and raises the empty ones, so these figures depend on its size.", "The shares of the highest filled and the lowest empty state are means over any states that are degenerate with them. Those within 0.3 eV can differ, since a flatter band nearby can outweigh that state.", "The rest of the states lies in shells that aren't named, such as most elements' outer s, or in no orbital, as between the atoms. Most metals' empty p shells aren't projected on, so their neighbours' counts and shares take in part of that weight.", "These states are calculated without spin–orbit coupling, which would split W 5d.", "The remaining notes are on the crystal's structure and ground state.", "The gap in r²SCAN+U may be too narrow, but a U on Mo or W can also open a gap in a crystal that is really a metal.", "The magnetic orders were compared without spin–orbit coupling, which is strong on W, and can change which is lowest.", "r²SCAN+U can choose the wrong magnetic order, or give one to a crystal that really has none.", "A U can give moments to a compound with one d electron that really has none, as it does the metal SrVO₃, and VO₂, whose ions really pair."], "caution": "The crystal's structure or ground state is in some doubt; see the notes after the results.", "structure": {"cell": {"a": 17.459, "b": 8.35, "c": 14.994, "beta": 119.39}, "sites": [["W", "4a", 0, 0.1855, 0], ["W", "4a", 0.0592, 0.3046, 0.3285], ["W", "4a", 0.2608, 0.3058, 0.8047], ["W", "4a", 0.3165, 0.1918, 0.1305], ["P", "4a", 0.1454, 0.3261, 0.9175], ["P", "4a", 0.1588, 0.0996, 0.5657], ["P", "4a", 0.172, 0.3288, 0.215], ["P", "4a", 0.4054, 0.0079, 0.8548], ["P", "4a", 0.4128, 0.4881, 0.7743], ["O", "4a", -0.0018, 0.0959, 0.2938], ["O", "4a", 0.067, 0.2504, 0.9159], ["O", "4a", 0.0785, 0.0055, 0.0457], ["O", "4a", 0.0912, 0.31, 0.1065], ["O", "4a", 0.1286, 0.4927, 0.3924], ["O", "4a", 0.1358, 0.1963, 0.4706], ["O", "4a", 0.1475, 0.2443, 0.2914], ["O", "4a", 0.169, 0.2405, 0.8448], ["O", "4a", 0.1809, 0.4937, 0.7369], ["O", "4a", 0.1839, 0.1977, 0.6597], ["O", "4a", 0.2258, 0.3241, 0.0282], ["O", "4a", 0.2349, 0.0159, 0.0837], ["O", "4a", 0.2518, 0.2513, 0.2209], ["O", "4a", 0.323, 0.0878, 0.8405], ["O", "4a", 0.3278, 0.3889, 0.9197], ["O", "4a", 0.3396, 0.3673, 0.7427], ["O", "4a", 0.3688, 0.1361, 0.0668], ["O", "4a", 0.3903, 0.0775, 0.2562], ["O", "4a", 0.3885, 0.3828, 0.1916], ["O", "4a", 0.4286, 0.4262, 0.3728], ["O", "4a", 0.4339, 0.1196, 0.4394], ["O", "4a", 0.4444, 0.3651, 0.5611], ["O", "4a", 0.4819, 0.1268, 0.8848], ["O", "4a", 0.492, 0.1129, 0.7133]], "relaxed_in": "r²SCAN+U (U = 3 eV on W)", "starting_structure": "a calculated one from the Materials Project"}, "values": {"filled_shells": {"W 5d": {"electrons_per_atom": 3.1, "centre_eV": -5.8, "lower_mark_eV": -9.4, "upper_mark_eV": -2.7}, "P 3p": {"electrons_per_atom": 1.0, "centre_eV": -7.14, "lower_mark_eV": -9.1, "upper_mark_eV": -3.9}, "O 2p": {"electrons_per_atom": 4.9, "centre_eV": -4.65, "lower_mark_eV": -8.6, "upper_mark_eV": -2.4}}, "shares_within_0.3_eV_of_the_valence_band_top_percent": {"W 5d": 58, "O 2p": 37, "P 3p": 2, "the rest": 3}, "shares_within_0.3_eV_of_the_conduction_band_bottom_percent": {"W 5d": 69, "O 2p": 23, "P 3p": 3, "the rest": 5}, "shares_of_the_highest_filled_state_percent": {"W 5d": 57, "O 2p": 38, "P 3p": 2, "the rest": 3}, "shares_of_the_lowest_empty_state_percent": {"W 5d": 69, "O 2p": 22, "P 3p": 4, "the rest": 5}, "other_spins_edge_below_the_valence_band_top_eV": 1.92, "other_spins_edge_above_the_conduction_band_bottom_eV": 0.02, "top_and_bottom_have_opposite_spins": false}, "ground_state": {"method": "r²SCAN+U", "program": "our DFT code", "energy_above_hull_meV_per_atom": 7, "magnetic_order": "ferromagnetic", "kind_of_order_is_decided_in_this_method": false}, "notes_on_the_results": {"notes": ["The remaining notes are on the crystal's structure and ground state.", "The magnetic order is undecided, since the lowest states are too close to rank with confidence. The spins lie 8.2 Å or more apart and hardly couple, so they would be paramagnetic at all but the lowest temperatures.", "The electrons with a U may settle in several states, and this is the lowest that a search found in this cell."]}, "run_times": {"this_property": ["Our DFT code, r²SCAN+U single point with density of states (66 atoms, 4×4×4 k-mesh, 8×8×8 k-mesh for the density of states, spin-polarised): 45 min on 16 vCPUs (AMD EPYC)."]}}